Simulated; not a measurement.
{"material": "amorphous SiO₂/largely crystalline HfO₂ with an oxide layer of 75% Ti and 25% Mg", "family": "dipole layers between amorphous silica and largely crystalline hafnia", "design": {"dopant": "Mg", "codopant": "Ti", "share": 75}, "added_cations_1e14_per_cm2": {"Mg": 1.81, "Ti": 5.44}, "method": "Learned potentials made this structure. NEP89 quenched the two films, and PET-MAD relaxed them, and then, with every mass set to 25 u, melted the middle of the stack at 5000 K, held it at 3200 K for 4.5 ps, cooled it to 1400 K in 9 ps and then to 100 K, and relaxed it. r²SCAN at 500 eV (PAW, Γ point, dipole correction) then relaxed it for up to 12 steps, towards 0.12 eV/Å. Atoms tagged 0 stayed where the potentials put them, and those tagged 2 moved as one body. The undoped stacks' and crystalline oxides' values were calculated beforehand in the DFT code, with the same PAW files. A threshold shift is the vacuum step of a blank, which is the same stack with a layer of HfO₂, less this stack's.", "check_against_measurements": "This method missed its check: for six elements, differences between mean shifts were 0.32 V off, where 0.25 was allowed and predicting no change gives 0.44. That supports a large change's direction, and not its size. The other quantities are unchecked. Measured with Ti alone, in other stacks: about +0.25 V for 1 nm of its oxide (Maeng et al., Applied Physics Letters 96, 082905, 2010).", "limits": "There is no silicon channel, gate metal or fixed charge, and the layer was put at the interface by hand. The potentials have no explicit long-range electrostatics. PET-MAD's energies favour large dipoles more than r²SCAN's do, so it probably exaggerates differences between layers. The slab's free faces can set its gap. The melt's height is fixed by an assumed volume for each oxide, which the added thickness mostly repeats.", "note": "This is one small glass. Its step scatters from glass to glass by 0.6 to 1.2 V, depending on the layer, so only the mean of many is a prediction. A state's shares are as the DFT code divides it among the atoms, and another division would give other shares.", "zero_of_the_shifts": "The blank only adds HfO₂ to HfO₂, which should shift nothing, yet its vacuum step lies 0.26 ± 0.05 V from that of the stack with no layer, for an unknown cause. So the zero of these shifts is unsure by about that much, and those from the blank were mostly more negative than the measured ones. This layer's mean shift is negative from the blank and positive from the stack with no layer, so the calculation doesn't show which way it moves a threshold.", "threshold_shift_of_all_cells_V": {"mean": -0.209, "standard_error": 0.064, "cells": 125, "mean_from_the_stack_with_no_layer": 0.057}, "r2SCAN": {"vacuum_step_hafnia_less_silica_eV": -1.616, "slab_gap_eV": 2.846, "highest_filled_state_shares": {"O": 0.95, "Si": 0.03, "Hf": 0.0, "Ti": 0.0, "Mg": 0.01}, "lowest_empty_state_shares": {"O": 0.18, "Si": 0.0, "Hf": 0.03, "Ti": 0.79, "Mg": 0.0}, "threshold_shift_V": 0.072, "largest_force_left_eV_per_angstrom": 0.098, "dopants": {"Mg": {"effective_coordination_number": 3.1, "oxygen_bond_angstrom": 1.93, "share_of_its_oxygens_on_Si": 0.71, "share_of_its_oxygens_on_Hf": 0.57}, "Ti": {"effective_coordination_number": 4.48, "oxygen_bond_angstrom": 1.888, "share_of_its_oxygens_on_Si": 0.17, "share_of_its_oxygens_on_Hf": 0.74}}, "Si_O_Si_bridges": 43, "oxygens_on_one_Si": 10, "O_O_bonds": 0}, "structure_from_the_learned_potentials": {"cell_angstrom": [10.5, 10.5, 29.0], "elements": "O Si Si Si O O O Si O O O O O O O Si O O Si Si O O Si O O Si O O Si O Si O Si O Si O O O Si O O O O O Si Si O O O Si O O O O Si O O Si O O O O O Si O Si O Si Si Si O O O O O Hf O Hf O O Hf Hf Hf Hf Hf O O O Hf O O O O Hf O Hf O O O O O O O O O O O O O Hf O Hf Hf O Hf Hf O O O O Hf Hf O O O Hf O O Hf O Hf Hf Hf O O O Hf O O O O Hf O O O O O Ti O Ti Ti Ti O O O Mg Ti O O Ti O O Mg O O O", "tags": "1110101001101010110001001000111010000111111011110110101010000101001110101111211111112121212222212212122212221221222111112111222111222211221221211111111111111111111111", "positions_angstrom": [[7.479, 0.279, 13.875], [6.185, 9.526, 10.508], [2.526, 6.528, 13.116], [6.634, 8.382, 7.595], [5.613, 2.119, 13.038], [3.826, 2.789, 8.91], [8.141, 2.774, 13.298], [9.465, 2.589, 8.362], [0.504, 2.255, 7.898], [9.573, 8.877, 14.686], [0.976, 7.97, 10.578], [0.215, 10.23, 7.856], [7.247, 9.019, 11.632], [9.564, 5.928, 6.175], [4.826, 8.735, 10.974], [0.152, 10.073, 6.22], [10.446, 5.453, 10.521], [6.661, 4.074, 11.669], [8.408, 1.641, 5.926], [4.251, 2.934, 7.37], [5.741, 6.997, 7.596], [3.952, 0.054, 12.536], [5.97, 5.375, 7.517], [7.142, 5.053, 6.454], [6.507, 6.524, 11.121], [5.689, 0.572, 6.188], [8.088, 7.968, 7.051], [10.138, 7.206, 8.485], [10.36, 1.802, 11.044], [2.087, 5.337, 12.092], [6.054, 5.074, 10.546], [8.391, 1.663, 7.56], [3.527, 3.545, 10.266], [6.766, 9.087, 9.037], [2.854, 0.858, 6.233], [1.548, 0.157, 5.561], [4.211, 0.313, 5.518], [1.004, 0.87, 10.16], [10.338, 7.03, 10.063], [6.441, 4.242, 14.521], [4.448, 4.844, 10.566], [1.174, 10.427, 13.046], [2.006, 3.961, 9.998], [4.683, 4.481, 7.07], [8.618, 7.592, 14.658], [4.288, 8.943, 12.518], [8.229, 7.033, 13.163], [9.322, 2.341, 9.928], [3.076, 2.492, 6.308], [6.649, 3.374, 13.135], [1.072, 6.7, 13.874], [6.43, 4.784, 8.953], [9.431, 0.894, 12.01], [9.149, 4.119, 7.966], [7.729, 7.467, 11.673], [2.651, 0.53, 7.844], [2.886, 8.084, 12.509], [9.586, 7.378, 6.952], [9.504, 0.503, 5.527], [8.792, 3.213, 5.527], [6.974, 1.133, 5.337], [3.734, 2.363, 11.35], [6.045, 9.573, 6.682], [4.808, 1.292, 11.9], [5.433, 1.809, 7.224], [8.686, 4.574, 6.472], [9.753, 1.263, 14.608], [8.668, 1.261, 13.404], [1.059, 4.518, 11.176], [1.196, 0.878, 8.477], [0.352, 4.028, 15.177], [10.424, 8.464, 6.055], [8.517, 2.591, 19.818], [10.019, 0.468, 18.129], [1.457, 2.578, 19.962], [8.63, 6.7, 18.26], [10.189, 1.241, 21.848], [3.268, 3.917, 19.562], [5.099, 10.334, 19.108], [8.375, 2.608, 16.543], [6.544, 9.791, 15.26], [10.188, 3.988, 19.484], [10.129, 9.387, 19.546], [6.628, 9.066, 19.533], [6.689, 5.02, 23.236], [1.434, 5.074, 19.864], [4.94, 8.972, 23.601], [4.902, 2.661, 20.096], [4.94, 7.604, 22.13], [5.251, 2.282, 16.118], [3.184, 3.77, 21.651], [6.688, 6.488, 21.842], [10.192, 3.769, 21.654], [10.188, 5.018, 23.239], [3.187, 1.24, 21.845], [0.648, 10.155, 14.79], [4.936, 3.723, 23.601], [1.441, 8.969, 23.602], [8.172, 10.387, 19.621], [10.188, 6.488, 21.846], [7.414, 10.396, 17.032], [1.441, 3.722, 23.613], [1.438, 0.911, 23.663], [8.438, 0.915, 23.662], [4.831, 10.3, 16.173], [8.435, 6.167, 23.66], [6.696, 3.767, 21.653], [4.94, 0.913, 23.655], [10.246, 5.467, 18.016], [4.939, 2.354, 22.13], [6.696, 9.017, 21.647], [1.472, 1.35, 18.235], [1.438, 7.603, 22.128], [1.438, 6.165, 23.66], [8.439, 7.606, 22.128], [1.466, 6.546, 18.457], [6.488, 2.148, 18.201], [10.205, 8.023, 18.093], [3.21, 5.375, 18.121], [1.457, 7.92, 20.029], [10.189, 10.266, 23.234], [3.194, 9.352, 19.59], [1.436, 10.411, 19.734], [3.826, 6.077, 13.867], [3.19, 6.489, 21.846], [6.691, 10.269, 23.232], [10.191, 9.018, 21.646], [1.149, 1.258, 16.138], [6.627, 3.77, 19.522], [8.509, 7.871, 19.986], [1.438, 2.356, 22.137], [8.441, 2.358, 22.135], [3.188, 10.265, 23.232], [8.444, 3.723, 23.612], [3.018, 10.46, 17.768], [6.751, 7.572, 18.145], [3.188, 5.018, 23.237], [6.692, 1.24, 21.843], [7.152, 7.898, 15.301], [4.94, 6.165, 23.663], [8.442, 8.972, 23.604], [4.882, 6.531, 18.249], [3.188, 9.017, 21.645], [5.251, 8.657, 13.777], [3.151, 7.958, 18.155], [0.46, 3.109, 11.808], [4.896, 7.872, 19.982], [0.469, 5.872, 15.358], [2.24, 9.062, 15.39], [8.21, 1.109, 18.157], [6.631, 3.41, 16.284], [4.721, 1.263, 17.605], [5.097, 5.129, 19.733], [8.88, 7.406, 10.616], [3.322, 2.434, 18.044], [5.385, 6.792, 14.641], [10.268, 2.573, 15.977], [5.829, 0.613, 10.778], [6.338, 4.797, 17.465], [3.554, 8.92, 16.498], [9.185, 6.461, 15.697], [4.692, 7.437, 16.346], [1.562, 9.423, 11.529], [8.288, 5.13, 19.493], [1.614, 6.533, 16.442], [0.199, 2.952, 17.79]]}, "structure_after_r2SCAN": {"cell_angstrom": [10.5, 10.5, 29.0], "elements": "O Si Si Si O O O Si O O O O O O O Si O O Si Si O O Si O O Si O O Si O Si O Si O Si O O O Si O O O O O Si Si O O O Si O O O O Si O O Si O O O O O Si O Si O Si Si Si O O O O O Hf O Hf O O Hf Hf Hf Hf Hf O O O Hf O O O O Hf O Hf O O O O O O O O O O O O O Hf O Hf Hf O Hf Hf O O O O Hf Hf O O O Hf O O Hf O Hf Hf Hf O O O Hf O O O O Hf O O O O O Ti O Ti Ti Ti O O O Mg Ti O O Ti O O Mg O O O", "tags": "1110101001101010110001001000111010000111111011110110101010000101001110101111211111112121212222212212122212221221222111112111222111222211221221211111111111111111111111", "positions_angstrom": [[7.474, 0.208, 13.81], [6.171, 9.494, 10.504], [2.516, 6.479, 13.082], [6.634, 8.382, 7.595], [5.606, 2.05, 13.016], [3.826, 2.789, 8.91], [8.157, 2.689, 13.218], [9.465, 2.589, 8.362], [0.504, 2.255, 7.898], [9.563, 8.775, 14.68], [0.982, 7.904, 10.587], [0.215, 10.23, 7.856], [7.224, 8.978, 11.633], [9.564, 5.928, 6.175], [4.81, 8.694, 10.951], [0.152, 10.073, 6.22], [10.415, 5.416, 10.507], [6.642, 4.031, 11.66], [8.408, 1.641, 5.926], [4.251, 2.934, 7.37], [5.741, 6.997, 7.596], [3.924, 0.008, 12.506], [5.97, 5.375, 7.517], [7.142, 5.053, 6.454], [6.5, 6.488, 11.113], [5.689, 0.572, 6.188], [8.088, 7.968, 7.051], [10.138, 7.206, 8.485], [10.358, 1.771, 11.032], [2.066, 5.289, 12.068], [6.04, 5.044, 10.542], [8.391, 1.663, 7.56], [3.508, 3.526, 10.268], [6.766, 9.087, 9.037], [2.854, 0.858, 6.233], [1.548, 0.157, 5.561], [4.211, 0.313, 5.518], [1.007, 0.851, 10.154], [10.327, 6.996, 10.058], [6.459, 4.099, 14.518], [4.433, 4.822, 10.566], [1.187, 10.348, 13.065], [1.984, 3.925, 9.984], [4.683, 4.481, 7.07], [8.606, 7.495, 14.643], [4.259, 8.898, 12.487], [8.218, 6.959, 13.141], [9.318, 2.322, 9.925], [3.076, 2.492, 6.308], [6.659, 3.284, 13.102], [1.068, 6.631, 13.86], [6.43, 4.784, 8.953], [9.461, 0.813, 11.978], [9.149, 4.119, 7.966], [7.72, 7.43, 11.66], [2.651, 0.53, 7.844], [2.866, 8.037, 12.488], [9.586, 7.378, 6.952], [9.504, 0.503, 5.527], [8.792, 3.213, 5.527], [6.974, 1.133, 5.337], [3.714, 2.336, 11.345], [6.045, 9.573, 6.682], [4.779, 1.251, 11.88], [5.433, 1.809, 7.224], [8.686, 4.574, 6.472], [9.748, 1.158, 14.58], [8.679, 1.175, 13.363], [1.032, 4.481, 11.156], [1.196, 0.878, 8.477], [0.349, 3.894, 15.15], [10.424, 8.464, 6.055], [8.519, 2.377, 19.824], [10.022, 0.266, 18.13], [1.459, 2.357, 19.956], [8.61, 6.487, 18.254], [10.182, 1.016, 21.835], [3.258, 3.699, 19.546], [5.105, 10.099, 19.076], [8.383, 2.519, 16.506], [6.533, 9.707, 15.187], [10.168, 3.788, 19.481], [10.116, 9.179, 19.528], [6.604, 8.816, 19.542], [6.682, 4.795, 23.224], [1.423, 4.859, 19.852], [4.934, 8.747, 23.588], [4.896, 2.43, 20.074], [4.934, 7.379, 22.118], [5.29, 2.061, 16.115], [3.178, 3.544, 21.638], [6.682, 6.262, 21.829], [10.186, 3.544, 21.641], [10.182, 4.793, 23.226], [3.18, 1.015, 21.832], [0.647, 10.041, 14.788], [4.93, 3.497, 23.588], [1.435, 8.743, 23.59], [8.133, 10.155, 19.552], [10.181, 6.263, 21.833], [7.47, 10.295, 16.903], [1.434, 3.496, 23.6], [1.432, 0.686, 23.65], [8.432, 0.69, 23.649], [4.838, 10.096, 16.194], [8.429, 5.941, 23.647], [6.689, 3.542, 21.64], [4.933, 0.688, 23.642], [10.221, 5.273, 18.025], [4.933, 2.129, 22.117], [6.69, 8.792, 21.635], [1.459, 1.146, 18.229], [1.432, 7.378, 22.115], [1.431, 5.94, 23.648], [8.433, 7.38, 22.116], [1.452, 6.327, 18.44], [6.513, 1.933, 18.202], [10.183, 7.824, 18.082], [3.193, 5.165, 18.113], [1.454, 7.701, 20.013], [10.182, 10.04, 23.221], [3.173, 9.132, 19.574], [1.424, 10.192, 19.72], [3.826, 6.019, 13.811], [3.184, 6.264, 21.833], [6.685, 10.043, 23.22], [10.184, 8.792, 21.634], [1.14, 1.106, 16.134], [6.623, 3.555, 19.512], [8.491, 7.651, 19.977], [1.432, 2.131, 22.124], [8.434, 2.133, 22.122], [3.182, 10.04, 23.22], [8.438, 3.498, 23.599], [3.004, 10.256, 17.76], [6.737, 7.368, 18.119], [3.181, 4.792, 23.224], [6.686, 1.014, 21.83], [7.134, 7.813, 15.267], [4.934, 5.94, 23.65], [8.436, 8.746, 23.591], [4.863, 6.314, 18.219], [3.182, 8.792, 21.633], [5.221, 8.603, 13.748], [3.137, 7.746, 18.135], [0.444, 3.077, 11.802], [4.878, 7.638, 19.967], [0.456, 5.743, 15.305], [2.225, 8.904, 15.377], [8.202, 0.907, 18.14], [6.647, 3.249, 16.249], [4.722, 1.058, 17.6], [5.086, 4.908, 19.707], [8.879, 7.404, 10.612], [3.318, 2.23, 18.028], [5.378, 6.73, 14.591], [10.274, 2.444, 15.968], [5.802, 0.579, 10.76], [6.342, 4.597, 17.465], [3.538, 8.729, 16.483], [9.173, 6.34, 15.657], [4.672, 7.236, 16.327], [1.528, 9.392, 11.506], [8.268, 4.917, 19.491], [1.596, 6.342, 16.428], [0.198, 2.769, 17.791]]}, "run_times": ["melt and quench of 2 cells with the learned potential PET-MAD, 64 runs (166 atoms): 2,293 to 5,733 s each on 4 vCPUs (AMD EPYC, Intel Xeon).", "r²SCAN relaxation, 127 runs (166 atoms): 90 to 1,188 s each on 16 vCPUs (AMD EPYC, Intel Xeon).", "HSE06 single point, 4 runs (166 atoms): 429 to 590 s each on 16 vCPUs (AMD EPYC)."]}